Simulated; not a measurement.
{"formula": "LiYUSe4", "space_group": "Imma", "property": "effective masses", "method": {"name": "r²SCAN+rVV10 without spin–orbit coupling or phonons, as the bare bands' conductivity masses, averaged over each edge's carriers at 300 K", "program": "The DFT code and BoltzTraP2 26.3.1"}, "notes": ["A carrier's mass is the harmonic mean over directions.", "The distance to the next band is the least at one k-point, among the states within 0.1 eV of the edge.", "The masses are averaged over magnetic domains.", "The moments are held in their order, which a real crystal may have lost at 300 K. Another order, even of nearly the same energy, can halve or double a heavy mass.", "In reality an actinide's 5f bands are much changed by spin–orbit coupling and by correlation, which are left out, so the figures for any edge that is made of them are only a rough guide.", "The remaining notes are on the crystal's structure and ground state.", "A partly filled 5f shell has several states in r²SCAN, and a calculation can end in one that is up to 0.1 eV per atom above the lowest, with another gap and another ranking of the magnetic orders.", "The ground state's moments on uranium are the spins alone, without the orbital moments that spin–orbit coupling brings. The real moments on uranium, and their order, may be quite different, or they may vanish.", "r²SCAN puts the filled 5f levels of uranium too high and the empty ones too low, so the real gap may be much wider than r²SCAN's.", "The ground state's band edges weren't searched for again with spin–orbit coupling, so its gap with that may be too wide. The ground state's two gaps alone don't show whether spin–orbit coupling has inverted the bands.", "With spin–orbit coupling a gap in r²SCAN+rVV10 is usually too narrow, unless the bands are inverted, so it needn't be nearer the real one than the gap without.", "r²SCAN+rVV10 can choose the wrong magnetic order, or give one to a crystal that really has none."], "caution": "Some of these results are doubtful; see the notes after them.", "values": {"electron_mass_mₑ": 4.7, "electron_masses_by_direction_mₑ": {"along c": 3.6, "along b": 4.5, "along a": 7.0}, "electron_density_of_states_mass_mₑ": 6.0, "effective_density_of_conduction_states_at_300_K_per_cm3": 3.7e+20, "distance_to_the_next_conduction_band_of_its_spin_eV": 0.0, "hole_mass_mₑ": 2.2, "hole_masses_by_direction_mₑ": {"along b": 0.81, "along c": 9.1, "along a": 18}, "hole_density_of_states_mass_mₑ": 3.0, "effective_density_of_valence_states_at_300_K_per_cm3": 1.3e+20, "distance_to_the_next_valence_band_of_its_spin_eV": 0.07}, "structure": {"cell": {"a": 8.144, "b": 8.416, "c": 11.551}, "sites": [["Li", "4e", 0, 0.25, 0.6335], ["Y", "4c", 0.25, 0.25, 0.25], ["U", "4a", 0, 0, 0], ["Se", "8h", 0, 0.0128, 0.244], ["Se", "8i", 0.2378, 0.25, 0.0026]], "relaxed_in": "r²SCAN+rVV10", "starting_structure": "a calculated one from the Alexandria database"}, "ground_state": {"method": "r²SCAN+rVV10", "program": "dft", "energy_above_hull_meV_per_atom": 33, "magnetic_order": "antiferromagnetic"}, "notes_on_the_results": {"notes": ["Spin–orbit coupling, which is left out, takes much of r²SCAN+rVV10's gap, so the real masses may be far from these, and even several times lighter.", "The gap of these bands, 0.60 eV, is well under HSE06's, 2.22, so their edges may be other states than the real ones, or have other shapes.", "The magnetic cell is twice as large as the crystal's primitive cell. That folds the bands, so the next band can be the same one, brought from another wavevector."], "on_the_method": {"known_error": "We have no test on magnets or on bands as narrow as its electrons', whose masses depend strongly on the functional, and whose real carriers often hop as small polarons."}}, "run_times": {"this_property": ["r²SCAN+rVV10 single point with band energies, 5 runs (28 atoms, 108 k-points, spin-polarised): from 4.8 min (bands at 188 k-points) to 14 min (bands at 320 k-points) on 16 vCPUs (Intel Xeon), summing to 44 min.", "BoltzTraP2, band interpolation and Boltzmann transport (28 atoms, 16 bands, 354 irreducible k-points): 5 s on 4 vCPUs (AMD EPYC).", "Together these used 12 vCPU-hours."]}}